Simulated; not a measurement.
{"formula": "WMoTeSe3", "space_group": "P-6m2", "property": "Bader charges", "method": {"name": "r²SCAN+rVV10, with Bader's analysis of the density", "program": "our DFT code", "known_error": "In our tests on over 100 crystals, our DFT code's and VASP's mean charges of an element differed by 0.01 e in the median, and by about 0.3 e at most, in perchlorates, where our DFT code's match a calculation with all the electrons."}, "notes": ["Sites are numbered by element in the order of the structure's list, and are given only where an element's atoms differ by 0.05 e or more.", "A Bader charge is not an oxidation state: in a salt it's usually smaller, and in an alloy it also counts how the atoms share the space.", "Our own script averages the atoms' charges, and gives any maximum of the density on a bond between two like atoms of a non-metal or metalloid to those atoms.", "The values leave out spin–orbit coupling.", "The remaining notes are on the crystal's structure and ground state.", "Without spin–orbit coupling, a narrow gap in r²SCAN+rVV10 of a compound of Sb, Te, Hg or Tl can be too wide as well as too narrow."], "values": {"mean_charges_e": {"W": 1.19, "Mo": 0.85, "Te": -0.29, "Se": -0.58}, "charges_of_unlike_sites_e": {"Mo1": 1.08, "Mo2": 0.61, "Se1": -0.54, "Se2": -0.59, "Se3": -0.61}, "mean_basin_volumes_Å3": {"W": 14.6, "Mo": 14.7, "Te": 28.0, "Se": 24.6}}, "structure": {"cell": {"a": 3.356, "c": 26.845}, "sites": [["W", "2g", 0, 0, 0.2426], ["Mo", "1c", "1/3", "2/3", 0], ["Mo", "1d", "1/3", "2/3", 0.5], ["Te", "2g", 0, 0, 0.4304], ["Se", "2g", 0, 0, 0.0611], ["Se", "2h", "1/3", "2/3", 0.1813], ["Se", "2h", "1/3", "2/3", 0.304]], "relaxed_in": "r²SCAN+rVV10", "starting_structure": "a calculated one from the Alexandria database"}, "ground_state": {"method": "r²SCAN+rVV10", "program": "our DFT code", "energy_above_hull_meV_per_atom": 26, "magnetic_order": "none"}, "run_times": {"this_property": ["Our DFT code, r²SCAN+rVV10 single point with Bader charges (12 atoms, 242 k-points): 51 s on 4 vCPUs (AMD EPYC)."]}}